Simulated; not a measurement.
{"property": "formation energy and charge levels of a defect in a 2D semiconductor or insulator", "host": "monolayer WS₂ (2H) under 4% biaxial tension", "formula": "WS2", "defect": "As on a site of S", "symbol": "As_S", "series": ["Atoms on a site of S, in monolayer WS₂ under 4% biaxial tension, with what is put in changing", "As_S in monolayer WS₂, with the biaxial strain changing"], "method": "Plane-wave PAW DFT in our DFT code, on a free-standing monolayer that repeats only in its plane, with no symmetry and no vibrations. r²SCAN+rVV10 made 52 rough relaxations in a cell of 48 sites at one k-point, from different sites, remade bonds, random moves and net spins, and from the lowest neutral shapes among 120 relaxations in a learned potential. The search had no starts from the learned potential PET-MAD. In 3,051 other cases its starts gave a neutral form over 0.1 eV (4% of a typical gap) below the other first starts' in 1.0%, and such a form of another defect in 2.4%. That test covered only neutral states. r²SCAN+rVV10 relaxed the lowest few at each charge in the main cell of 108 sites at Γ, and HSE06, which has no dispersion here, relaxed the lowest few of those, and each charge's shape at the next. r²SCAN+rVV10 also tried HSE06's lowest. rev-vdW-DF2 relaxed only r²SCAN+rVV10's lowest, or failing that HSE06's. Each of these three functionals has its own lattice, which is strained and held. Forces were brought under 0.025 eV/Å. The charges from −2 to +2 were tried. The screened hybrid is a single point on HSE06's structure. It is r²SCAN with a share of exact exchange that follows the sheet's calculated screening, from 6% at short range to 100% at long range. Spin–orbit coupling is only in the values that name it, which are single points with any moment along the normal. Each listed charge's lowest state in the main cell was tested by our DFT code's search for lower electronic states. A charged cell is corrected to a lone defect by our own form of the dielectric-slab correction (after Komsa and others, Phys. Rev. X 4, 031044), with r²SCAN+rVV10's static polarisabilities and the far atoms' potentials.", "lab_check_and_known_error": "This kind missed its lab check for levels, sites and ionisation energies, and passed it for the type of doping. The levels were measured by tunnelling in Mo and W dichalcogenides on substrates, while these sheets are free, and are themselves uncertain by 0.1 to 0.35 eV. With spin–orbit shifts added, HSE06's one-electron levels missed 21 measured depths by 0.30 eV on average (14% of the gap, against a mark of 10%), mostly by being shallower, and ordered 87% of clearly different pairs rightly. Its charge transition levels missed 12 by 0.29 eV (15%), the screened hybrid's by 0.27 (14%), and both ordered only 55% rightly. HSE06 had the measured type of doping in 24 of 26 cases, and the site, shape or spin in 10 of 14, some of them measured on thicker crystals, and two hosts' ionisation energies missed by 3% on average. Before doubtful measurements were set aside those were 25 of 29, 10 of 15 and, for three hosts, 6%. No formation energy was checked against a measurement. In r²SCAN+rVV10, and mostly in Mo and W dichalcogenides, a cell about twice as large moved formation energies and levels by 0.02 eV on average (under 1% of the mean energy or gap), though a shallow carrier's can move by 0.2. In that functional VASP repeated 49 formation energies to 0.02 eV on average (0.7% of their mean size), and 99 levels to under 0.01 eV (0.3% of the gap). In 59 cases from across this kind, a search with three times the starts found an HSE06 state that was over 0.1 eV lower (4% of a typical gap) at 10 of 195 charges, by up to 0.85 eV, though at none in a Mo or W dichalcogenide.", "definitions": "A defect counts as named while its guests stay near their sites and no other atom leaves its own by most of a bond. Other defects of the same atoms, such as swaps, weren't searched in full. Charge transition levels are thermodynamic, between the lowest shapes and spins found at each charge, and include the weakly screened energy of charging a sheet in vacuum. Of the band gaps, only the screened hybrid's and G₀W₀'s have that energy too, so a level just beyond another method's edge (a negative depth) can be inside a free sheet's gap. The screened hybrid's depths can be a few tenths of an eV too large, as its gap is mostly wider than G₀W₀'s and lacks spin–orbit coupling. A substrate or a dielectric would narrow the gap, and make donors and acceptors shallower. A carrier spreads over the cell if its mean weight on the outer half of the atoms is over 60% of that on all. A charge that is only such a carrier isn't counted, and a method that doesn't hold a charge has no value for its levels. A defect that is positive at mid-gap acts as a donor, and one that is negative as an acceptor, while a neutral one may still be a deep trap. There two charges are given where a level lies within 0.1 eV, and a neutral defect's spread carrier counts as given up. The screening length is 2π times the in-plane polarisability. One-electron levels are Kohn–Sham eigenvalues above that method's valence band, aligned by the far atoms with no charge correction. They're among the ten bands on either side of the last filled one, less those that spread over the cell. Without spin or spin–orbit coupling each holds two electrons. HSE06's solid reservoirs have r²SCAN+rVV10's cells, which are scaled to its own minimum unless they hold layers, chains or molecules. In a limit that is rich in one of the host's elements, the monolayer sets the other's, and no further compound is considered. A method in which the monolayer is unstable against its elements has no such limits. Heights count from the bent sheet, and nearest atoms are in Å from the defect's middle, with z along the normal. Moments are Hirshfeld's. A small v is a vacancy.", "notes": ["At the charge +2, r²SCAN+rVV10 didn't hold a further hole at the defect.", "At the charge +1, r²SCAN+rVV10 didn't hold a further hole at the defect.", "At the charge -2, r²SCAN+rVV10 didn't hold a further electron at the defect."], "host_values": {"lattice_constants_Å": {"HSE06": [3.285], "r²SCAN+rVV10": [3.297], "rev-vdW-DF2": [3.3]}, "bonds_in_HSE06_Å": {"W–S": [2.43]}, "band_gap_eV": {"HSE06": 1.38, "screened hybrid": 1.91, "r²SCAN+rVV10": 1.02, "rev-vdW-DF2": 1.01, "r²SCAN+rVV10 with spin–orbit coupling": 0.99}, "valence_band_from_the_vacuum_eV": {"HSE06": -5.89, "screened hybrid": -6.17, "r²SCAN+rVV10": -5.69, "rev-vdW-DF2": -5.74, "r²SCAN+rVV10 with spin–orbit coupling": -5.67}, "static_screening_length_in_r²SCAN+rVV10_Å": 41.2, "formation_energy_eV_per_formula_unit": {"HSE06": -2.58, "r²SCAN+rVV10": -2.39, "rev-vdW-DF2": -2.34}}, "formation_energy_when_neutral_eV": {"caution": "Some of these results are doubtful; see the notes after them.", "from solid As (R-3m) and α-S": {"HSE06": 1.97, "r²SCAN+rVV10": 1.88, "rev-vdW-DF2": 1.87}, "on the two limits": "They are lower bounds, since a guest's own compounds with the host's elements may form first, which can raise them by several eV.", "W-rich, with As from solid As (R-3m)": {"HSE06": 0.68, "r²SCAN+rVV10": 0.69, "rev-vdW-DF2": 0.7}, "S-rich, with As from solid As (R-3m)": {"HSE06": 1.97, "r²SCAN+rVV10": 1.88, "rev-vdW-DF2": 1.87}, "notes_on_the_results": {"caution": ["A carrier spreads over the cell, so this value depends on the cell's size. In r²SCAN+rVV10 it moves by +0.06 eV from Γ to the zone's boundary."]}}, "charge_with_the_Fermi_level_at_mid_gap": {"HSE06": "-1", "screened hybrid": "-1", "r²SCAN+rVV10": "-1", "rev-vdW-DF2": "-1"}, "charges_stable_within_the_gap": {"HSE06": [0, -1], "screened hybrid": [0, -1]}, "charge_transition_levels": [{"transition": "(0/-1)", "caution": "Some of these results are doubtful; see the notes after them.", "from_the_vacuum_eV": {"HSE06": -5.39, "screened hybrid": -5.38, "r²SCAN+rVV10": -5.25, "rev-vdW-DF2": -5.31, "r²SCAN+rVV10 with spin–orbit coupling": -5.24}, "above_the_valence_band_eV": {"HSE06": 0.49, "screened hybrid": 0.79, "r²SCAN+rVV10": 0.44, "rev-vdW-DF2": 0.43, "r²SCAN+rVV10 with spin–orbit coupling": 0.44}, "below_the_conduction_band_eV": {"HSE06": 0.89, "screened hybrid": 1.12, "r²SCAN+rVV10": 0.58, "rev-vdW-DF2": 0.58, "r²SCAN+rVV10 with spin–orbit coupling": 0.55}, "notes_on_the_results": {"caution": ["A carrier spreads over the cell, so this is a shallow, band-like level whose depth is mostly set by the cell's size, above all in the screened hybrid. In r²SCAN+rVV10 it moves by -0.06 eV from Γ to the zone's boundary."]}}], "agreement_of_the_methods": "HSE06, r²SCAN+rVV10 and rev-vdW-DF2 agree on the sign of the formation energy from the elements, and span 0.10 eV, or 5% of the largest. HSE06, screened hybrid, r²SCAN+rVV10 and rev-vdW-DF2 agree on its charge at mid-gap. From the vacuum, the 4 functionals' (0/-1) levels span 0.14 eV, or 10% of HSE06's gap.", "states": [{"charge": 0, "method": "HSE06", "net_spin_μB": 1, "structure": "One As lies 0.19 Å outwards from a site of S, with 3 W at 2.57 Å.", "largest_moments_μB": ["W 0.06", "W 0.06", "W 0.06"], "Bader_charges_e": ["As -0.35"], "holes_spread_over_the_cell": 1, "one_electron_levels_in_the_gap_eV": {"HSE06": [], "r²SCAN+rVV10 with spin–orbit coupling": []}, "nearest_atoms": ["As 0.00 0.00 1.72", "W 0.00 -1.91 0.01", "W 1.66 0.96 0.01", "W -1.66 0.96 0.01", "S 0.00 0.00 -1.47", "S 1.65 -2.86 1.52", "S 3.30 0.00 1.52", "S -1.65 2.86 1.52", "S 1.65 2.86 1.52", "S -3.30 0.00 1.52", "S -1.65 -2.86 1.52"]}, {"charge": -1, "method": "HSE06", "net_spin_μB": 0, "structure": "One As lies 0.20 Å outwards from a site of S, with 3 W at 2.57 Å.", "Bader_charges_e": ["As -0.38"], "one_electron_levels_in_the_gap_eV": {"HSE06": [], "r²SCAN+rVV10 with spin–orbit coupling": []}, "charge_correction_eV": 0.73, "nearest_atoms": ["As 0.00 0.00 1.73", "W 0.00 -1.91 0.01", "W 1.66 0.96 0.01", "W -1.66 0.96 0.01", "S 0.00 0.00 -1.48", "S -1.65 2.85 1.52", "S 1.64 -2.85 1.52", "S 3.29 0.00 1.52", "S -3.29 0.00 1.52", "S -1.65 -2.85 1.52", "S 1.65 2.85 1.52"]}], "run_times": ["r²SCAN+rVV10 single point in our DFT code (48 atoms): 14 s on 4 vCPUs (AMD EPYC).", "r²SCAN+rVV10 rough relaxations of the search, up to eight in turn, in our DFT code, 13 runs (48 atoms): 26 to 1,336 s each on 4 vCPUs (AMD EPYC 9755, AMD EPYC 9845).", "relaxations with a learned potential, and not DFT (48 atoms): 4 s on one shared H100.", "r²SCAN+rVV10 single point in our DFT code, 4 runs (108 atoms): 31 to 105 s each on 16 vCPUs (AMD EPYC, AMD EPYC 9755, Intel Xeon).", "r²SCAN+rVV10 relaxation in our DFT code, 6 runs (108 atoms): 67 to 264 s each on 16 vCPUs (AMD EPYC 9755).", "HSE06 single point in our DFT code (108 atoms): 100 s on 16 vCPUs (AMD EPYC).", "HSE06 relaxation in our DFT code, 2 runs (108 atoms): 11 to 14 s each on one H100.", "HSE06 search for a lower electronic state in our DFT code, 2 runs (108 atoms): 42 to 44 s each on one H100.", "r²SCAN+rVV10 search for a lower electronic state in our DFT code, 2 runs (108 atoms): 395 to 469 s each on 16 vCPUs (AMD EPYC 9755, Intel Xeon 6975P-C).", "screened hybrid single point in our DFT code (108 atoms): 735 s on 16 vCPUs (AMD EPYC).", "screened hybrid single point with a search for a lower electronic state in our DFT code, 2 runs (108 atoms): 36 to 91 s each on one H100.", "rev-vdW-DF2 single point in our DFT code (108 atoms): 43 s on 16 vCPUs (Intel Xeon).", "rev-vdW-DF2 relaxation with a search for a lower electronic state in our DFT code, 2 runs (108 atoms): 99 to 247 s each on 16 vCPUs (AMD EPYC 9755).", "r²SCAN+rVV10 spin–orbit single point in our DFT code (108 atoms): 14 s on one H100.", "r²SCAN+rVV10 spin–orbit single point with a search for a lower electronic state in our DFT code, 2 runs (108 atoms): 20 to 33 s each on one H100."]}